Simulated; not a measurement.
{"property": "hyperfine couplings of a paramagnetic defect, as ESR and ENDOR would see them", "host": "silicon", "formula": "Si", "defect": "a vacancy of Si next to an interstitial H", "symbol": "v_Si–H_i", "charge": -1, "spin_S": "1", "method": "Every coupling is calculated by DFT, and not measured, in the plane-wave PAW program VASP 6.6.1 (a patched build), with the tensors as in Szász, Hornos, Marsman and Gali (Phys. Rev. B 88, 075202). Each is under its method's name: the screened hybrid HSE06; DD-PBE0, an unscreened hybrid with a share of 1/ε∞ = 0.089 of exact exchange (with ε∞ from HSE06 in our DFT code); the meta-GGA r²SCAN; or the GGA PBEsol. With less exact exchange a trapped carrier tends to spread further. The cell has 216 sites, on r²SCAN's lattice from our DFT code, with the Γ point alone, a cutoff of 400 eV and the PAW files H and Si_GW. The starting structure and the spin came from an earlier search over sites, shapes and spins, in r²SCAN and HSE06 in our DFT code. HSE06 relaxed it at that spin, aiming at forces under 0.05 eV/Å. Each method was then made self-consistent at that one structure and spin, from HSE06's orbitals. To show the one k-point's error, which is probably smaller in the hybrids, PBEsol was also run on a 2×2×2 Monkhorst–Pack mesh. It leaves out the frozen core's polarisation at Si. The calculation is scalar-relativistic, with no spin–orbit coupling, and so has no g shift and no orbital term. It has no vibrations either. Nuclear spins, moments and abundances are from EasySpin's table, after Stone (IAEA INDC(NDS)-0658 and 0650).", "lab_check": "For nuclei other than transition-metal guests' own, the method passed its check against 73 measured couplings of 45 centres: HSE06's median error in a coupling's size was 7%, with 65 within 30%. DD-PBE0's was 7%, r²SCAN's 10% and PBEsol's 19%. HSE06's median error in 16 measured quadrupole couplings' sizes was 8%, and 58 of 71 centres had the point group of their source's model. Signs weren't checked, and many of the measured values were read from abstracts or from others' tables. Another 8 measured centres have no finished calculation.", "known_error": "In tests in HSE06 on a few centres, the largest coupling of the atom with the most spin changed by up to 7% in a cell twice as large (5 centres, in SiC, AlN, Si₃N₄ and HfO₂), by up to 3% with a higher cutoff and finer grids (9 centres), and by under 1% when relaxed further (10). In the first two of those tests, weaker couplings changed by up to 11% and 6%. All of those were at the Γ point. For five more centres in smaller cells of InGaZnO₄, In₂O₃ and ZnO, three of them at a mean-value point, the higher cutoff and finer grids changed none by over 4%. In narrower gaps the spin reaches further, and the errors are larger: for Se⁺ in Si, in PBEsol, 512 sites on a mesh changed the nearest Si's coupling by about 20%, and a weaker one by over a factor of two. Each PAW file was tested on a few small radicals or free ions, against all-electron X2C in PySCF in the same functional, with the coupling's operator by our own code. Each isotope below has VASP's error in a for the worst test with s-like spin, and for the worst with pure p or d spin, whose a comes from polarisation alone, where there was such a test. Those errors are percentages of the all-electron HSE06 value, and a positive one lies on the side away from zero. With p or d spin, much of r²SCAN's and PBEsol's difference from HSE06 in a is this error in the core's treatment, so b and the atoms' spins compare the functionals more fairly. The field gradients weren't tested in that way. Quadrupole couplings of B, Zn, Ga, Ge and In may be somewhat off. Searching 61 defects again, with three times the random moves, found a lower state at 7 of their 183 stable charges (4%).", "definitions": "Couplings are for H = S·A·I, with the state's whole spin S, and include the sign of the isotope's magnetic moment. The isotropic part a is the contact term. The axial part b is half of the dipolar principal value of largest size, so an axial tensor has a + 2b along its axis and a − b across it. At g = 2, 28.0 MHz splits a line by 1 mT. Vzz is the electric field gradient's principal value of largest size, and η is |Vxx − Vyy|/|Vzz|. In the methods other than HSE06, b and Vzz are from the principal values whose axes lie nearest to HSE06's. An atom's spin is the net spin, in electrons, of all the space that is nearer to it than to any other atom, so a vacancy's is shared among its neighbours. The parts by angular momentum are those within its PAW sphere, which misses much of a diffuse orbital and can take in some of a neighbour's. Places are in Å from the defect's middle. They and the axes are in the Cartesian frame of the primitive cell below. A small v is a vacancy.", "notes": ["Another state, with S = 0, was relaxed too, and in HSE06 lies 0.09 eV above this one, which is too close to tell which is the ground state."], "structure_in_HSE06": {"in_words": "One H lies between the sites, with 1 Si at 1.48 Å. A 4-fold site of Si is empty, 1.02 Å from the H.", "atoms_as_element_x_y_z_spin": ["H -0.29 -0.29 0.30 0.09", "Si -1.15 -1.15 1.15 0.00", "Si -0.91 1.58 -1.59 0.36", "Si 1.58 -0.91 -1.59 0.36", "Si 1.58 1.58 0.90 0.36", "Si -2.46 0.28 2.45 0.00", "Si 0.28 -2.46 2.45 0.00", "Si -2.46 -2.46 -0.29 0.00"]}, "spin_on_all_atoms_by_element": {"HSE06": {"H": 0.09, "Si": 1.91}, "DD-PBE0": {"H": 0.09, "Si": 1.91}, "r²SCAN": {"H": 0.09, "Si": 1.91}, "PBEsol": {"H": 0.07, "Si": 1.93}, "PBEsol on the mesh": {"H": 0.08, "Si": 1.92}}, "isotopes": {"¹H": {"I": "1/2", "γ/2π_MHz/T": 42.577, "natural_abundance_percent": 99.9885, "tests_on_radicals": {"with s-like spin": {"all_electron_a_in_HSE06_MHz": 1440, "VASP's_error_percent": {"HSE06": 0, "r²SCAN": 1, "PBEsol": 0}}}}, "²⁹Si": {"I": "1/2", "γ/2π_MHz/T": -8.465, "natural_abundance_percent": 4.6832, "tests_on_radicals": {"with s-like spin": {"all_electron_a_in_HSE06_MHz": -416, "VASP's_error_percent": {"HSE06": 1, "r²SCAN": -5, "PBEsol": 2}}, "with pure p spin": {"all_electron_a_in_HSE06_MHz": -145, "VASP's_error_percent": {"HSE06": 3, "r²SCAN": -15, "PBEsol": 8}}, "VASP's_error_in_b_in_HSE06_percent": -1}}}, "about_the_shells": "No symmetry was imposed on the runs. The approximate point group has those of the crystal's operations that keep the nearby atoms within 0.07 Å (0.2 Å in a flexible network, if its bonds match), and the main spins and their couplings within 15%, in HSE06 or on a mesh if one was run. Spins and tensors are averaged over it, since the supercell and its k-point often have less symmetry than the defect. Where they split like nuclei by more than that, the group found is too low. A shell is the nuclei of one element that lie about as far from the defect's middle and whose principal values match within about 5% of the largest, by symmetry or by chance. Its values are their mean, and its place, neighbours and axis are those of one of them. Only the defect's own atoms, those with the most spin and the most strongly coupled are given, and none that lies nearly as close to the defect's image in the next cell. The values are for one frozen structure, whose spin can be gathered on fewer atoms than ESR finds. A real centre that hops or tunnels between like distortions shows their average, and one on another of the host's sites may differ.", "approximate_point_group": "C3v", "shells": [{"nucleus": "¹H", "count": 1, "role": "the defect's own", "place_Å": "-0.29 -0.29 0.30", "from_the_nearest_atom_with_the_most_spin_Å": 2.72, "neighbours": "1 Si at 1.48 Å", "spin_on_each_atom": {"HSE06": 0.094, "DD-PBE0": 0.086, "r²SCAN": 0.087, "PBEsol": 0.072, "PBEsol on the mesh": 0.084}, "spin_in_its_sphere_in_HSE06": {"s": -0.001, "p": 0.001}, "isotropic_a_MHz": {"HSE06": -1.35, "DD-PBE0": -1.52, "r²SCAN": -0.01, "PBEsol": -1.3, "PBEsol on the mesh": -1.13}, "axial_b_MHz": {"HSE06": 0.44, "DD-PBE0": 0.46, "r²SCAN": 0.47, "PBEsol": 0.46, "PBEsol on the mesh": 0.37}, "principal_values_in_HSE06_MHz": [-1.79, -1.79, -0.47], "axis_of_b_in_HSE06": "0.58 0.58 -0.58"}, {"nucleus": "²⁹Si", "count": 3, "role": "the one with the most spin in HSE06", "place_Å": "-0.91 1.58 -1.59", "neighbours": "3 Si at 2.34 to 2.37 Å", "spin_on_each_atom": {"HSE06": 0.359, "DD-PBE0": 0.333, "r²SCAN": 0.351, "PBEsol": 0.291, "PBEsol on the mesh": 0.302}, "spin_in_its_sphere_in_HSE06": {"s": 0.051, "p": 0.117, "d": 0.001}, "isotropic_a_MHz": {"HSE06": -227, "DD-PBE0": -207, "r²SCAN": -233, "PBEsol": -190, "PBEsol on the mesh": -188}, "axial_b_MHz": {"HSE06": -18.7, "DD-PBE0": -17.2, "r²SCAN": -18.2, "PBEsol": -14.4, "PBEsol on the mesh": -15.1}, "principal_values_in_HSE06_MHz": [-264, -209, -208], "axis_of_b_in_HSE06": "0.58 -0.57 0.57"}, {"nucleus": "²⁹Si", "count": 6, "place_Å": "-3.76 4.35 -1.65", "from_the_nearest_atom_with_the_most_spin_Å": 3.98, "neighbours": "4 Si at 2.36 to 2.37 Å", "spin_on_each_atom": {"HSE06": 0.032, "DD-PBE0": 0.032, "r²SCAN": 0.032, "PBEsol": 0.031, "PBEsol on the mesh": 0.034}, "spin_in_its_sphere_in_HSE06": {"s": 0.003, "p": 0.011, "d": 0.001}, "isotropic_a_MHz": {"PBEsol on the mesh": -14.2}, "axial_b_MHz": {"HSE06": -2.0, "DD-PBE0": -1.97, "r²SCAN": -2.0, "PBEsol": -1.8, "PBEsol on the mesh": -1.87}, "principal_values_in_HSE06_MHz": [-16.8, -11.0, -10.6], "axis_of_b_in_HSE06": "0.58 -0.58 0.58"}, {"nucleus": "²⁹Si", "count": 6, "place_Å": "-2.36 0.32 -2.97", "from_the_nearest_atom_with_the_most_spin_Å": 2.37, "neighbours": "4 Si at 2.36 to 2.37 Å", "spin_on_each_atom": {"HSE06": 0.046, "DD-PBE0": 0.047, "r²SCAN": 0.044, "PBEsol": 0.047, "PBEsol on the mesh": 0.047}, "spin_in_its_sphere_in_HSE06": {"s": 0.003, "p": 0.011, "d": 0.003}, "isotropic_a_MHz": {"PBEsol": -8.46, "PBEsol on the mesh": -13.7}, "axial_b_MHz": {"HSE06": -2.23, "DD-PBE0": -2.23, "r²SCAN": -2.17, "PBEsol": -2.21, "PBEsol on the mesh": -1.97}, "principal_values_in_HSE06_MHz": [-15.3, -9.06, -8.2], "axis_of_b_in_HSE06": "0.61 0.53 0.59"}, {"nucleus": "²⁹Si", "count": 3, "place_Å": "-1.05 4.37 -4.38", "from_the_nearest_atom_with_the_most_spin_Å": 3.95, "neighbours": "4 Si at 2.36 Å", "spin_on_each_atom": {"HSE06": 0.023, "DD-PBE0": 0.024, "r²SCAN": 0.024, "PBEsol": 0.025, "PBEsol on the mesh": 0.025}, "spin_in_its_sphere_in_HSE06": {"s": 0.002, "p": 0.009, "d": 0.001}, "isotropic_a_MHz": {"HSE06": -9.58, "DD-PBE0": -9.48, "r²SCAN": -10.6, "PBEsol": -9.59}, "axial_b_MHz": {"HSE06": -1.53, "DD-PBE0": -1.57, "r²SCAN": -1.56, "PBEsol": -1.51, "PBEsol on the mesh": -1.51}, "principal_values_in_HSE06_MHz": [-12.6, -8.16, -7.93], "axis_of_b_in_HSE06": "0.62 -0.55 0.55"}], "zero_field_splitting": {"about": "It's for H = D(Sz² − S(S+1)/3) + E(Sx² − Sy²), and has only the electrons' magnetic dipole interaction, in one spin-polarised determinant. That leaves out spin–orbit coupling, which matters beside heavier atoms, or where two spins share one atom or a diatomic. It isn't corrected for spin contamination, which can change it by tens of per cent. A D or an E under about 150 MHz can be wholly the supercell's, and where E is near D/3, D's sign means little. Unless symmetry makes it zero, a small E beside a large D is rough, and is given only as a bound. It missed its check against 8 measured centres in diamond, SiC and h-BN: HSE06's median error in D's size was 42%, with 6 too large, and PBEsol's was 23%.", "D_MHz": {"HSE06": 710, "DD-PBE0": 663, "r²SCAN": 585, "PBEsol": 575}, "size_of_E_MHz": {"HSE06": 0, "DD-PBE0": 0, "r²SCAN": 0, "PBEsol": 0}, "axis_in_HSE06": "0.58 0.58 -0.58"}, "agreement_between_methods": {"about": "Each is against HSE06. The overlap is 1 − Σ|s − s′|/Σ(|s| + |s′|) over all atoms, and is 1 where their spins are the same. The counts and the mean are over the shells above that have a principal value of 5 MHz or more in HSE06, and the mean is of the changes' sizes, in the principal value whose axis lies nearest to that of HSE06's largest.", "DD-PBE0": {"overlap_of_the_atoms'_spins": 0.96, "shells_with_the_same_sign_of_a": "4 of 4", "same_strongest_shell": true, "mean_change_in_the_largest_principal_value_percent": 5}, "r²SCAN": {"overlap_of_the_atoms'_spins": 0.97, "shells_with_the_same_sign_of_a": "4 of 4", "same_strongest_shell": true, "mean_change_in_the_largest_principal_value_percent": 5}, "PBEsol": {"overlap_of_the_atoms'_spins": 0.88, "shells_with_the_same_sign_of_a": "4 of 4", "same_strongest_shell": true, "mean_change_in_the_largest_principal_value_percent": 13}}, "host_crystal": {"space_group": "Fd-3m", "primitive_cell_Å": ["0.0000 2.7221 -2.7221", "-2.7221 -2.7221 0.0000", "0.0000 2.7221 2.7221"], "supercell_matrix": [[-3, -6, -3], [-3, 0, 3], [-3, 0, -3]], "nearest_image_Å": 16.3}, "run_times": ["a rough start in PBEsol or PBEsol+U, an HSE06 relaxation, and the couplings in HSE06 and then in the three other methods, and in PBEsol on a mesh, in VASP (216 atoms): 7,849 s on 32 vCPUs (AMD EPYC).", "a rough start in PBEsol or PBEsol+U and an HSE06 relaxation of the other state, in VASP (216 atoms): 1,873 s on 32 vCPUs (Intel Xeon)."]}